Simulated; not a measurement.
{"formula": "Tl2OsBr2Cl4", "space_group": "C2/m", "property": "effective masses", "method": {"name": "r²SCAN+rVV10 without spin–orbit coupling or phonons, as the bare bands' conductivity masses, averaged over each edge's carriers at 300 K", "program": "The DFT code and BoltzTraP2 26.3.1"}, "notes": ["A carrier's mass is the harmonic mean over directions.", "The distance to the next band is the least at one k-point, among the states within 0.1 eV of the edge.", "Spin–orbit coupling on its heavy atoms can change the masses markedly.", "The moments are held in their order, which a real crystal may have lost at 300 K. Another order, even of nearly the same energy, can halve or double a heavy mass.", "The remaining notes are on the crystal's structure and ground state.", "Without a U, the gap in r²SCAN+rVV10 of a compound with moments on an open d shell can be several times too narrow.", "The magnetic orders were compared without spin–orbit coupling, which is strong on Os, and can change which is lowest.", "r²SCAN+rVV10 can choose the wrong magnetic order, or give one to a crystal that really has none."], "caution": "Some of these results are doubtful; see the notes after them.", "values": {"electron_mass_mₑ": 4.5, "electron_masses_by_direction_mₑ": {"at 9° from the normal to the ab plane": 2.8, "along b": 5.0, "at 9° from a": 9.2}, "electron_density_of_states_mass_mₑ": 6.1, "effective_density_of_conduction_states_at_300_K_per_cm3": 3.8e+20, "distance_to_the_next_conduction_band_of_its_spin_eV": 0.04, "hole_mass_mₑ": 3.7, "hole_masses_by_direction_mₑ": {"at 5° from a": 2.4, "along b": 2.9, "at 5° from the normal to the ab plane": 24}, "hole_density_of_states_mass_mₑ": 4.6, "effective_density_of_valence_states_at_300_K_per_cm3": 2.4e+20, "distance_to_the_next_valence_band_of_its_spin_eV": 0.42}, "structure": {"cell": {"a": 10.057, "b": 10.277, "c": 6.854, "beta": 137.26}, "sites": [["Tl", "4h", 0, 0.2472, 0.5], ["Os", "2a", 0, 0, 0], ["Br", "4g", 0, 0.243, 0], ["Cl", "4i", 0.2227, 0, 0.4919], ["Cl", "4i", 0.2586, 0, 0.0511]], "relaxed_in": "r²SCAN+rVV10", "starting_structure": "a calculated one from the Alexandria database"}, "ground_state": {"method": "r²SCAN+rVV10", "program": "dft", "energy_above_hull_meV_per_atom": 3, "magnetic_order": "antiferromagnetic"}, "notes_on_the_results": {"notes": ["The gap of these bands, 0.30 eV, is well under HSE06's, 1.35, so their edges may be other states than the real ones, or have other shapes.", "The magnetic cell is twice as large as the crystal's primitive cell. That folds the bands, so the next band can be the same one, brought from another wavevector."], "on_the_method": {"known_error": "We have no test on magnets or on bands as narrow as its electrons' and holes', whose masses depend strongly on the functional, and whose real carriers often hop as small polarons."}}, "run_times": {"this_property": ["r²SCAN+rVV10 single point with band energies, 6 runs (18 atoms, 192 k-points, spin-polarised): from 49 s (bands at 1 k-point) to 3.5 min (bands at 320 k-points) on 16 vCPUs, summing to 11 min.", "BoltzTraP2, band interpolation and Boltzmann transport (18 atoms, 8 bands, 574 irreducible k-points): 5 s on 4 vCPUs (AMD EPYC).", "Together these used 3.1 vCPU-hours."]}}